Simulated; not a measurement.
{"formula": "La2Cu4Ga3Al", "space_group": "P-4m2", "property": "relaxed structure and formation energy", "method": {"name": "r²SCAN", "program": "dft", "known_error": "On alloys and other crystals with few anions or none in our tests, it missed measured formation enthalpies by 0.05 eV per atom and volumes by 1.5% on average. Its competing phases and elements may have used any of our builds. Put on one zero, their energies agreed within 0.13 meV per atom in nine of ten, but about one magnetic run in fifty ended in another state."}, "notes": ["A learned potential took the relaxation's first steps, and DFT finished it. No distortion of lower symmetry was looked for, except any that an order of spins or orbitals brings, so the crystal may be unstable against one.", "The hull is built from a list of measured and predicted phases of these elements, in the same method. Most of those were relaxed by a learned potential and then loosely by DFT, which in a few left the potential's cell as it was.", "In our tests the cohesive energies of 22 transition metals missed by 0.4 eV per atom on average, and a compound carries its elements' errors in proportion.", "The states at the Fermi level are averaged over about 0.1 eV.", "A label such as Cu1 counts that element's sites, in the structure's order.", "The formation energy is relative to double hcp La, fcc Cu, α-Ga and fcc Al.", "Our list of phases has no other structure of this formula, so none was compared."], "structure": {"cell": {"a": 4.262, "c": 10.122}, "sites": [["La", "2g", 0, 0.5, 0.2432], ["Cu", "1a", 0, 0, 0], ["Cu", "1b", 0.5, 0.5, 0], ["Cu", "2g", 0, 0.5, 0.6306], ["Ga", "1c", 0.5, 0.5, 0.5], ["Ga", "2g", 0, 0.5, 0.8749], ["Al", "1d", 0, 0, 0.5]], "relaxed_in": "r²SCAN", "before_relaxation": {"source": "a calculated one from the Alexandria database", "space_group": "P-4m2", "cell": {"a": 4.3, "c": 10.13}, "sites": [["La", "2g", 0, 0.5, 0.2427], ["Cu", "1a", 0, 0, 0], ["Cu", "1b", 0.5, 0.5, 0], ["Cu", "2g", 0, 0.5, 0.6298], ["Ga", "1c", 0.5, 0.5, 0.5], ["Ga", "2g", 0, 0.5, 0.8726], ["Al", "1d", 0, 0, 0.5]]}}, "values": {"formation_energy_eV_per_atom": -0.47, "energy_above_hull_meV_per_atom": 35, "cohesive_energy_eV_per_atom": 4.02, "band_gap_eV": 0.0, "states_at_fermi_level_per_eV_per_atom": 0.58, "unenhanced_sommerfeld_coefficient_mJ_per_K2_per_mol_of_atoms": 1.36, "density_g_per_cm3": 6.94, "volume_Å3_per_atom": 18.38, "magnetic_order": "none", "dimensions_of_bonding": 3, "is_polar": false, "nearest_neighbours_Å": {"Cu–Ga": 2.47, "Cu–Al": 2.51, "La–Ga": 3.24}, "neighbours": {"La": "6 Ga (4 at 3.24 and 2 at 3.36 Å), 8 Cu (4 at 3.26 and 4 at 3.27 Å) and 2 Al at 3.36 Å", "Cu1 and Cu2": "4 Ga at 2.48 Å, 4 Cu at 3.01 Å and 4 La at 3.26 Å [distorted cuboctahedron]", "Cu3": "3 Ga (1 at 2.47 and 2 at 2.51 Å), 2 Al at 2.51 Å and 4 La at 3.27 Å", "Ga1": "4 Cu at 2.51 Å, 4 Al at 3.01 Å and 4 La at 3.36 Å [distorted cuboctahedron]", "Ga2": "5 Cu (1 at 2.47 and 4 at 2.48 Å) and 4 La at 3.24 Å", "Al": "4 Cu at 2.51 Å, 4 Ga at 3.01 Å and 4 La at 3.36 Å [distorted cuboctahedron]"}, "shortest_distances_of_other_pairs_Å": {"Ga–Ga": 3.94}, "lowest_mixture_of_other_formulas": [{"formula": "LaGa2", "space_group": "P6/mmm", "share_of_atoms": 0.45, "formation_energy_eV_per_atom": -0.819, "structure_is_from": "the Materials Project"}, {"formula": "LaCu9Al4", "space_group": "I4/mcm", "share_of_atoms": 0.35, "formation_energy_eV_per_atom": -0.324, "structure_is_by_analogy": true}, {"formula": "LaCu5", "space_group": "P6/mmm", "share_of_atoms": 0.113, "formation_energy_eV_per_atom": -0.137, "structure_is_from": "the Materials Project"}, {"formula": "LaCu13", "space_group": "Fm-3c", "share_of_atoms": 0.087, "formation_energy_eV_per_atom": -0.077, "structure_is_from": "the Materials Project"}], "energy_above_that_mixture_meV_per_atom": 35}, "notes_on_the_results": {"notes": ["No lower state came from starting with parallel or opposed spins."]}, "run_times": {"relaxation_and_ground_state": ["The learned potential PET-MAD, first guess at the structure, which DFT may not use (10 atoms): 11 s on 4 vCPUs (Intel Xeon).", "r²SCAN single point, 8 runs (10 atoms): from 12 s (192 k-points, light settings) to 35 s (192 k-points, spin-polarised, light settings) on 4 vCPUs (AMD EPYC), summing to 2.9 min.", "r²SCAN single point, 4 runs (20 atoms, spin-polarised, light settings): from 16 s to 27 s (both of those: 96 k-points) on 16 vCPUs (AMD EPYC), summing to 81 s.", "r²SCAN relaxation (10 atoms, 216 k-points, 5 steps): 26 s on 4 vCPUs (AMD EPYC).", "r²SCAN relaxation (10 atoms, 486 k-points, 4 steps): 17 s on 16 vCPUs (AMD EPYC).", "r²SCAN single point with band energies (10 atoms, 256 k-points, bands at 126 k-points): 14 s on 16 vCPUs (AMD EPYC).", "Together these used 44 vCPU-minutes."]}}